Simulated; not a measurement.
{"formula": "Ta2Se", "space_group": "P4/nmm", "property": "shifts of the vibrations at Γ with pressure", "method": {"name": "harmonic modes at Γ, from force constants by displacements in r²SCAN+rVV10, in cells with 2% less and more volume, with the shape and atoms relaxed", "program": "The DFT code, with our own scripts for the modes and their slopes", "known_error": "In our only test on a metal, Sb, the slope was nearly twice the measured one, while in 14 insulators without moments, half of 62 measured slopes, all under 10 cm⁻¹ per GPa, were met within 0.4."}, "notes": ["A Grüneisen parameter is −d ln ν/d ln V, and a slope is that times the frequency over the bulk modulus, both at zero pressure and 0 K.", "Under 50 cm⁻¹ neither a Grüneisen parameter nor a slope counts as a value, since a small error in the forces can change them much.", "In our tests, two codes' Grüneisen parameters differed by up to 0.15 for lines above 170 cm⁻¹, and mostly by up to 0.4 for those from 90 to 150, and none under 90 was compared. For a line near 90 cm⁻¹ that pressure softens fast, they were −5.9 and −4.4.", "The k-points can move a metal's low modes far: in our tests a denser mesh raised one by half in one metal, and made a large imaginary one real in another.", "The values leave out spin–orbit coupling."], "caution": "Some of these results are doubtful; see the notes after them.", "values": {"highest_mode_slope_cm-1_per_GPa": 3.3, "highest_mode_gruneisen_parameter": 1.01, "least_gruneisen_parameter_of_modes_from_50_cm-1": 0.28, "modes": [{"frequency_cm-1": 42, "symmetry": "Eg", "allowed_in": "Raman", "gruneisen_parameter": null, "slope_cm-1_per_GPa": null, "kinetic_energy_and_motion": "Ta 72%, Se 28%"}, {"frequency_cm-1": 79, "symmetry": "Eu", "allowed_in": "infrared", "gruneisen_parameter": 1.2, "slope_cm-1_per_GPa": 1.5, "kinetic_energy_and_motion": "Ta 93%"}, {"frequency_cm-1": 99, "symmetry": "A1g", "allowed_in": "Raman", "gruneisen_parameter": 0.4, "slope_cm-1_per_GPa": 0.6, "kinetic_energy_and_motion": "Ta 77%, Se 23%"}, {"frequency_cm-1": 163, "symmetry": "Eg", "allowed_in": "Raman", "gruneisen_parameter": 0.5, "slope_cm-1_per_GPa": 1.3, "kinetic_energy_and_motion": "Ta 96%"}, {"frequency_cm-1": 165, "symmetry": "Eu", "allowed_in": "infrared", "gruneisen_parameter": 1.4, "slope_cm-1_per_GPa": 3.4, "kinetic_energy_and_motion": "Se 76%, Ta 24%; stretches Ta–Se"}, {"frequency_cm-1": 173, "symmetry": "A2u", "allowed_in": "infrared", "gruneisen_parameter": 0.4, "slope_cm-1_per_GPa": 1.0, "kinetic_energy_and_motion": "Ta 100%"}, {"frequency_cm-1": 184, "symmetry": "Eg", "allowed_in": "Raman", "gruneisen_parameter": 1.32, "slope_cm-1_per_GPa": 3.6, "kinetic_energy_and_motion": "Se 67%, Ta 33%; stretches Ta–Se"}, {"frequency_cm-1": 188, "symmetry": "A2u", "allowed_in": "infrared", "gruneisen_parameter": 0.28, "slope_cm-1_per_GPa": 0.8, "kinetic_energy_and_motion": "Se 82%, Ta 18%; stretches Ta–Se"}, {"frequency_cm-1": 193, "symmetry": "A1g", "allowed_in": "Raman", "gruneisen_parameter": 0.92, "slope_cm-1_per_GPa": 2.6, "kinetic_energy_and_motion": "Ta 75%, Se 25%"}, {"frequency_cm-1": 217, "symmetry": "A1g", "allowed_in": "Raman", "gruneisen_parameter": 1.01, "slope_cm-1_per_GPa": 3.3, "kinetic_energy_and_motion": "Se 53%, Ta 47%; stretches Ta–Se"}], "bulk_modulus_GPa": 67, "percent_change_of_axes_for_1_percent_of_volume": {"a": 0.11, "c": 0.78}}, "structure": {"origin_choice": 2, "cell": {"a": 3.367, "c": 9.984}, "sites": [["Ta", "2c", 0.25, 0.25, 0.0763], ["Ta", "2c", 0.25, 0.25, 0.7605], ["Se", "2c", 0.25, 0.25, 0.3605]], "relaxed_in": "r²SCAN+rVV10", "starting_structure": "a measured one from the Crystallography Open Database"}, "ground_state": {"method": "r²SCAN+rVV10", "program": "dft", "energy_above_hull_meV_per_atom": 0, "magnetic_order": "none"}, "notes_on_the_results": {"notes": ["If it's really a metal, free electrons largely hide the infrared lines.", "A separate calculation of its harmonic spectrum, by frozen waves, found no imaginary mode at its own wavevectors.", "The remaining notes are on the crystal's structure and ground state.", "Learned potentials relaxed some other structures of this formula and put them higher, and DFT didn't calculate them, so one may still be lower."]}, "run_times": {"this_property": ["r²SCAN+rVV10 relaxation in a fixed cell, 5 runs (6 atoms, 768 k-points): from 8 s (1 step) to 31 s (5 steps) on 16 vCPUs, summing to 93 s.", "r²SCAN+rVV10 finite-difference Γ-point phonons with their ground state, 3 runs (6 atoms, 768 k-points): 64 to 83 s each on 16 vCPUs (AMD EPYC), summing to 3.8 min.", "Together these used 85 vCPU-minutes."]}}